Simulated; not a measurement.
{"formula": "YRh6Si4", "space_group": "P-6m2", "property": "electric field gradients and quadrupole couplings", "method": {"name": "r²SCAN", "program": "dft", "known_error": "In our tests on 74 crystals, 83 quadrupole couplings of various elements lay typically 10% from the measured ones, and within 25% four times in five, though small ones can be far off."}, "notes": ["The gradients are for atoms at rest. Vzz is the tensor's principal value of largest size. A site's number counts its element's sites in the structure's order."], "caution": "Some of these results are doubtful; see the notes after them.", "values": {"sites": {"Y": {"Vzz_1e21_V_per_m2": -4.78, "asymmetry": 0.0}, "Rh1": {"Vzz_1e21_V_per_m2": 4.82, "asymmetry": 0.49, "Vzz_axis": "at right angles to c"}, "Rh2": {"Vzz_1e21_V_per_m2": -5.16, "asymmetry": 0.37, "Vzz_axis": "at right angles to c"}, "Si1": {"Vzz_1e21_V_per_m2": 0.81, "asymmetry": 0.0}, "Si2": {"Vzz_1e21_V_per_m2": 3.07, "asymmetry": 0.45}}}, "structure": {"cell": {"a": 6.966, "c": 3.762}, "sites": [["Y", "1a", 0, 0, 0], ["Rh", "3j", 0.5328, 0.4672, 0], ["Rh", "3k", 0.1986, 0.8014, 0.5], ["Si", "1c", "1/3", "2/3", 0], ["Si", "3k", 0.7995, 0.2005, 0.5]], "relaxed_in": "r²SCAN", "starting_structure": "a calculated one from the Alexandria database"}, "ground_state": {"method": "r²SCAN", "program": "dft", "energy_above_hull_meV_per_atom": 0, "magnetic_order": "none"}, "notes_on_the_results": {"notes": ["By Löwdin's projections, Rh1's d orbitals hold 8.38 electrons, and dxy + dx²−y² − (dxz + dyz)/2 − dz² is +0.01, with z along the axis of Vzz; Rh2's d orbitals hold 8.42 electrons, and dxy + dx²−y² − (dxz + dyz)/2 − dz² is +0.01, with z along the axis of Vzz. These counts move charge from anions to cations, so they compare only between sites with like neighbours, and to about 0.03 electron. A positive imbalance makes Vzz more positive, but uneven p orbitals, which aren't counted, often outweigh it.", "At Y, Si1 and Si2, a coarser mesh of k-points may change the gradient by up to a quarter, or by 0.04 × 10²¹ V/m² where it is small."]}, "run_times": {"this_property": ["r²SCAN single point with electric field gradients, 2 runs (11 atoms): 22 s (637 k-points) and 39 s (1,377 k-points) on 4 vCPUs (AMD EPYC).", "r²SCAN single point (11 atoms, 637 k-points): 32 s on 4 vCPUs (AMD EPYC).", "Together these used 6.2 vCPU-minutes."]}}